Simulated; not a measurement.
{"formula": "ErAgSn", "space_group": "P6_3mc", "property": "Seebeck coefficient against doping and temperature", "of": {"carriers": "holes"}, "method": {"name": "Boltzmann equation at a constant relaxation time, on HSE06's bands without spin–orbit coupling, as our own script fitted them to its levels and r²SCAN's", "program": "Our DFT code and BoltzTraP2 26.3.1", "known_error": "In our tests on five undoped semimetals at 300 K, it had the wrong sign in two, and missed the measured coefficients by 8 to 79 μV/K, while it gave another, Fe₂VAl, a false gap of about 1 eV. In later tests with our DFT code on ScAs and WSi₂, whose bands overlap by over 1 eV, it had the right signs, and missed their small coefficients by up to 7 μV/K. Our only test on a doped crystal whose bands overlap by over 0.1 eV in r²SCAN was Cu₃SbSe₄, which is really a semiconductor, and there it missed measured coefficients by up to 370 μV/K. Those tests were with spin–orbit coupling."}, "notes": ["Each mass is that of one parabolic band with as many holes and the same conductivity or Seebeck coefficient. Those are of the holes alone, and count the undoped crystal's own among them.", "The values without an axis are for grains of all orientations side by side.", "While one sign of carrier conducts, the coefficient depends on how the relaxation time changes with energy, and not on its length. The second set of values has scattering in proportion to the density of states, which in doped crystals missed measurements by more, nearly always falling short, and sometimes had the wrong sign. Among undoped semimetals it had the measured sign in CoSi, NbP, NbAs, TaAs and ScAs, but on r²SCAN's bands not in Fe₂VAl.", "Doping only moves the Fermi level in the static crystal's bands, which is crude at 10²¹ per cm³. Phonon drag and polarons are left out, and whether the crystal can be so doped or so heated isn't calculated.", "The remaining notes are on the crystal's structure and ground state.", "Er is calculated as trivalent, with its 4f electrons held in the core, so their moment and levels are left out. Its PAW file is pslibrary's, regenerated with an added f projector that was set by agreement with VASP.", "The ground state's values with spin–orbit coupling are our DFT code's without it, plus the changes that VASP finds in r²SCAN, since our DFT code can't add it with our PAW files that hold 4f electrons in the core."], "caution": "Some of these results are doubtful; see the notes after them.", "values": {"net_doping_per_cm3": [1e+18, 1e+19, 1e+20, 1e+21], "seebeck_coefficient_microvolt_per_K": {"300 K": [-11, -11, -10, 6], "600 K": [-20, -20, -19, 10], "900 K": [-27, -27, -25, 13]}, "seebeck_coefficient_with_scattering_by_density_of_states_microvolt_per_K": {"300 K": [6, 6, 6, -26], "600 K": [14, 14, 15, -22], "900 K": [18, 18, 18, -16]}, "seebeck_coefficient_by_axis_microvolt_per_K": {"a": {"300 K": [-11, -11, -11, 3], "600 K": [-20, -20, -20, 4], "900 K": [-27, -27, -26, 5]}, "c": {"300 K": [-10, -10, -9, 18], "600 K": [-19, -18, -16, 32], "900 K": [-23, -23, -18, 44]}}, "conductivity_over_relaxation_time_1e18_per_ohm_m_s": {"300 K": [92, 92, 89, 76], "600 K": [92, 92, 89, 78], "900 K": [93, 93, 91, 82]}, "conductivity_over_relaxation_time_by_axis_1e18_per_ohm_m_s": {"a": {"300 K": [120, 120, 110, 90], "600 K": [120, 120, 110, 93], "900 K": [120, 120, 110, 97]}, "c": {"300 K": [43, 43, 42, 48], "600 K": [44, 44, 43, 50], "900 K": [46, 46, 45, 52]}}, "undoped_seebeck_coefficient_microvolt_per_K": {"300 K": -11, "600 K": -20, "900 K": -27}, "undoped_seebeck_coefficient_with_scattering_by_density_of_states_microvolt_per_K": {"300 K": 6, "600 K": 14, "900 K": 18}, "undoped_seebeck_coefficient_by_axis_microvolt_per_K": {"a": {"300 K": -11, "600 K": -20, "900 K": -27}, "c": {"300 K": -10, "600 K": -19, "900 K": -23}}, "undoped_conductivity_over_relaxation_time_1e18_per_ohm_m_s": {"300 K": 92, "600 K": 92, "900 K": 93}, "undoped_conductivity_over_relaxation_time_by_axis_1e18_per_ohm_m_s": {"a": {"300 K": 120, "600 K": 120, "900 K": 120}, "c": {"300 K": 43, "600 K": 44, "900 K": 46}}, "undoped_carriers_of_each_sign_per_cm3": {"300 K": 4.3e+20, "600 K": 4.5e+20, "900 K": 4.8e+20}, "fermi_level_below_the_valence_band_top_eV": {"300 K": [0.81, 0.81, 0.83, 1.12], "600 K": [0.82, 0.82, 0.84, 1.11], "900 K": [0.83, 0.83, 0.85, 1.1]}, "conductivity_mass_in_electron_masses": {"300 K": [0.22, 0.22, 0.23, 0.37], "600 K": [0.23, 0.23, 0.23, 0.37], "900 K": [0.24, 0.24, 0.25, 0.38]}, "seebeck_mass_in_electron_masses": {"300 K": [0.23, 0.23, 0.23, 0.21], "600 K": [0.22, 0.22, 0.22, 0.26], "900 K": [0.22, 0.22, 0.22, 0.32]}, "highest_power_factor_over_relaxation_time_1e10_W_per_m_K2_s": {"300 K": 0.27, "600 K": 0.81, "900 K": 1.4}, "doping_at_that_power_factor_per_cm3": {"300 K": 1e+21, "600 K": 1e+21, "900 K": 1e+21}, "seebeck_coefficient_at_that_power_factor_microvolt_per_K": {"300 K": 6, "600 K": 10, "900 K": 13}, "overlap_of_these_bands_eV": 1.03}, "structure": {"cell": {"a": 4.673, "c": 7.358}, "sites": [["Er", "2a", 0, 0, 0], ["Ag", "2b", "1/3", "2/3", 0.1802], ["Sn", "2b", "1/3", "2/3", 0.7794]], "relaxed_in": "r²SCAN", "starting_structure": "a calculated one from the Materials Project"}, "ground_state": {"method": "r²SCAN", "program": "our DFT code", "energy_above_hull_meV_per_atom": 0, "magnetic_order_without_4f_moments": "none"}, "notes_on_the_results": {"notes": ["The bands are r²SCAN's, corrected by a fit to HSE06's own levels at 98 k-points. Near the edges the fit misses a point that is left out of it by about 20 meV, on average.", "The bands have an overlap of 1.03 eV, against an overlap of 0.93 eV in r²SCAN. A narrow gap or an overlap can change much with the method, and these results with it. The 4f electrons of Er are held in the core. That leaves out their moments, which would scatter the carriers, and their levels, which may lie in the gap and trap them.", "Within 0.3 eV of their top, the valence bands have maxima at a point near k = (0, 0, 0.12) (2 valleys, shared by 2 bands). Here k is in the reciprocal axes of the conventional cell. Valleys with a barrier of under 15 meV between them count as one.", "These bands leave out spin–orbit coupling, which our DFT code can't give with the PAW files that we made to hold 4f in the core. It would change the coefficient wherever it splits or moves a band's edge, and may well split the holes', which several bands share. In VASP's r²SCAN, the bands have an overlap of 0.92 eV with it, and an overlap of 0.92 eV without.", "BoltzTraP2 interpolated the bands from 666 k-points that symmetry leaves distinct, and misses further points in and around the overlap by about 3 meV.", "If the real crystal has a gap, even HSE06 may leave it too narrow or closed, since the structure was relaxed without one, which can move the bonds that set it.", "The undoped crystal's own electrons and holes change the coefficient by 10 μV/K or more up to 10²⁰ per cm³ at 300 K, up to 10²⁰ at 600 K and up to 10²¹ at 900 K, and the second set's often at heavier doping and lower temperature too. Those values, of which some even have their sign reversed, hang on the overlap, and on giving electrons and holes the same relaxation time.", "The undoped values hang on the overlap, and the coefficient above all on the assumption that electrons and holes have the same relaxation time. At 300, 600 and 900 K the two sets disagree even in its sign, so the bands alone don't settle it.", "The highest power factor is sought among the dopings of 10¹⁷ to 10²¹ per cm³ that give the coefficient the carriers' own sign, and leave the Fermi level within 0.5 eV of the overlap. At 300, 600 and 900 K it is still rising at one of those limits. At 300, 600 and 900 K its coefficient is under 100 μV/K in size, so the carriers' own conduction of heat would leave a poor thermoelectric.", "The remaining notes are on the crystal's structure and ground state.", "Learned potentials relaxed some other structures of this formula and put them higher, and DFT didn't calculate them, so one may still be lower."]}, "run_times": {"this_property": ["Our DFT code, r²SCAN single point with band energies, 7 runs (6 atoms, 486 k-points): from 9 s (bands at 10 k-points) to 24 s (bands at 246 k-points) on 4 vCPUs (AMD EPYC), summing to 1.9 min.", "Gaussian-process model of a hybrid's correction to the bands, 5 runs: 1 to 2 s each on 4 vCPUs (Intel Xeon), summing to 6 s.", "Our DFT code, HSE06 single point with band energies, 4 runs (6 atoms, 75 k-points, light settings): from 2.0 min (bands at 20 k-points) to 3.0 min (bands at 28 k-points) on 16 vCPUs (AMD EPYC), summing to 9.4 min.", "BoltzTraP2, band interpolation and Boltzmann transport (6 atoms, 11 bands, 666 irreducible k-points): 26 s on 4 vCPUs (Intel Xeon).", "BoltzTraP2, band interpolation and search for valleys (6 atoms, 11 bands, 666 irreducible k-points): 21 s on 4 vCPUs (Intel Xeon).", "Together these used 2.7 vCPU-hours."]}}